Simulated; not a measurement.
{"title": "On bare anatase TiO₂(101), one Ti atom takes 1 Me₂amd", "sort": "removal by an acid", "process": "A model of a step in thermal atomic layer etching. Materials and reagents are varied systematically, so this pair needn't be a known or workable etch.", "surface": "bare anatase TiO₂(101). The reacting atom is one of the top Ti atoms, chosen for its low coordination. It starts with 5 O as neighbours.", "notation": "Each energy is that of its equation's right side less the left, so it's negative where energy is released. What isn't in square brackets is a gas. Me₂amd is N,N'-dimethylacetamidinate.", "series": [{"series": "On oxides, a metal atom takes 1 Me₂amd", "what_changes": "the surface", "here": "bare anatase TiO₂(101)"}, {"series": "On bare anatase TiO₂(101), one Ti atom takes 1 of an anionic ligand", "what_changes": "the ligand", "here": "Me₂amd"}, {"series": "On bare anatase TiO₂(101), one Ti atom takes one Me₂amd after another", "what_changes": "their number", "here": 1}], "method": {"slab": "The slab was cut from the bulk crystal, with 4 corrugated layers, of which the lowest is held. Its back is bare and relaxed. For this record DFT relaxed all but the 48 held atoms of the slab's 192 (Ti₆₄O₁₂₈), in a periodic cell of 12.73 by 12.73 Å at 107° (1.55 nm²) that is 32.5 Å high.", "dft": "Plane-wave PAW DFT in our DFT code, with a cutoff of 570 eV (around which the plane waves fade out), the Γ point alone, Gaussian smearing of 0.02 eV and a dipole correction. Each gas is one molecule in a box, at the same cutoff. Structures were converged on r²SCAN+rVV10's own forces, to 0.03 eV/Å unless a doubt says otherwise, by our optimiser, in which a learned potential only chooses the next point. Each energy is then a single point with a search for lower electronic states, magnetic ones included. The values in HSE06-D3(BJ), rev-vdW-DF2, RPBE and ωB97M-V are such single points on r²SCAN+rVV10's structures, and not those methods' own minima or saddles. RPBE has no dispersion term, so can put a state that dispersion binds, as it does a large adsorbed molecule, far too high.", "search": "Each changed surface was searched with the potential PET-MAD-S 1.6, learned from r²SCAN without spin, with D3(BJ) added, in 432 relaxations from random starts, short hot dynamics, ligands placed anew, hops of anions and hops of protons. Only forms in which every ligand is whole and bonded to the reacting atom, and no other metal atom has moved by over 1.6 Å, were counted. Those counts include a deeper search, from new starts and with more moves of anions, for the surface with 1 Me₂amd on its Ti atom and 1 H on its O atoms. Molecules' shapes and spins were searched with the learned potential OrbMol-v2. DFT relaxed the lowest one or few of each, and its own lowest is given. A lower form may exist."}, "known_errors": ["This sort missed our check against whether acetylacetone etches oxide powders continuously, a little or not at all, which tests only an order. Over 9 cases, the energy of an atom's whole removal from one flat face in r²SCAN+rVV10 put 7 of 20 like pairs (35%) in the measured order, where the mark was 75% and chance gives 50%. So these energies alone don't tell which oxides an acid etches. No other acid was tested. Split afterwards, 4 of 6 pairs of one valence were right, but only 3 of the other 14. The likely reason is that these energies lack the entropy of the gas that is used up, and so favour a metal that takes more ligands.", "A search with twice the effort and another seed led DFT to a form of one of the changed surfaces over 0.1 eV lower in 11 of 46 repeated cases (by up to 1.33 eV). Those repeats were made without any deeper search. On halides, slabs with 1.5 to 2.1 times the atoms changed 12 cases' energies by 0.076 eV on average (2.1% of their mean size), and by at most 0.22. VASP, on the same structures and where it found the same total moments, changed 26 cases' energies by 0.035 eV on average (1.3% of their mean size), and by at most 0.18. A finer k-mesh changed 24 cases' energies by 0.007 eV on average (0.2% of their mean size), and by at most 0.08.", "With two or more ligands on the atom, one search alone can miss a far lower form. ", "Molecules and crystals passed our check of the changes between like cases, against measured or tabulated enthalpies, which include the vibrations that these energies lack. r²SCAN+rVV10's mean errors, with their shares of the enthalpies' mean size, were 0.17 eV (5%) for 19 sublimations of halides, 0.10 eV (9%) for 13 gaseous dimers and adducts, 0.31 eV (33%) for 9 gas reactions that each exchange two to four F for Cl (half of it from InF₃ alone) and 0.33 eV (35%) for 4 reactions that form gaseous acetylacetonates. In the first two groups its values mostly lie above the enthalpies. On r²SCAN+rVV10's structures the four shares were 4, 8, 50 and 52% in HSE06-D3(BJ); 11, 10, 39 and 46% in rev-vdW-DF2; 43, 42, 41 and 53% in RPBE; 4, 5, 35 and 24% in ωB97M-V.", "Energies are electronic ones, extrapolated to no smearing, with no zero-point, thermal or entropy terms and no spin–orbit coupling. They hold for this slab and coverage, and the slab's size wasn't varied for this case.", "These are differences between minima. No barrier was calculated, nor any decomposition of the ligands, and each gas is the one written molecule, though some would condense or form larger ones."], "values": [{"quantity": "energy to take up the last ligand from its acid", "definition": "[the starting surface] + H(Me₂amd) → [the surface with 1 Me₂amd on its Ti atom and 1 H on its O atoms]", "eV": {"r²SCAN+rVV10": -1.12, "HSE06-D3(BJ)": -1.15, "rev-vdW-DF2": -0.84, "RPBE": 0.62, "ωB97M-V": -1.1}, "agreement": "The 4 methods with dispersion agree on the sign, and span 0.31 eV, or 28% of r²SCAN+rVV10's value. RPBE, without dispersion, has the opposite sign to r²SCAN+rVV10."}], "notes": ["In the search for the surface with 1 Me₂amd on its Ti atom and 1 H on its O atoms, the learned potential met a form 0.49 eV below its own lowest, in which a proton went back to a ligand or to a metal atom, and which DFT didn't calculate. That form was passed over, so the state may be metastable."], "states": {"about": "All of these are r²SCAN+rVV10's, unless a key names another method. An atom's number is its place in the cell, and a bonded neighbour is any atom within about 1.3 times the sum of the covalent radii. A slab's gap and edges are those of the whole thin slab at its k-points, surface states and underside included, so they aren't the material's own. The dipole is the whole cell's, and is positive where its positive end is on top. Numbers differ from state to state. Positions are those of the reacting atom, its ligands and their bonded neighbours, or of the atoms around a vacancy, with the vacuum along +z.", "each": [{"state": "the starting surface", "formula": "Ti₆₄O₁₂₈", "bonded_neighbours_Å": {"Ti181": "O149 1.77, O189 1.82, O173 1.97, O175 1.97, O164 2.03"}, "bonds_that_tie_it_to_the_surface_Å": {"Ti181": [1.77, 1.82, 1.97, 1.97, 2.03]}, "bader_charges_e": {"Ti181": 2.29}, "gap_eV": {"r²SCAN+rVV10": 2.84, "HSE06-D3(BJ)": 3.98}, "band_edges_from_the_vacuum_eV": {"r²SCAN+rVV10": {"highest_filled": -7.83, "lowest_empty": -4.99}, "HSE06-D3(BJ)": {"highest_filled": -8.55, "lowest_empty": -4.58}}, "dipole_e_Å": 0.01, "positions_Å": "O149 4.03 8.75 16.42; O164 6.37 7.03 17.39; O173 4.08 6.37 18.14; O175 6.32 9.41 18.14; Ti181 4.79 8.19 17.92; O189 3.51 9.14 18.80"}, {"state": "the surface with 1 Me₂amd on its Ti atom and 1 H on its O atoms", "formula": "Ti₆₄C₄H₁₀N₂O₁₂₈", "other_starts_relaxed_by_dft_lie_higher_by_eV": [0.08, 0.16, 0.6], "bonded_neighbours_Å": {"Ti181": "O175 1.86, O164 1.94, O149 1.94, O173 2.02, O189 2.03, N197 2.09", "H208": "O189 0.96"}, "bonds_that_tie_it_to_the_surface_Å": {"Ti181": [1.86, 1.94, 1.94, 2.02, 2.03]}, "ligands'_bonds_to_metal_atoms_Å": ["Me₂amd: N193–Ti183 2.11, N197–Ti181 2.09"], "rise_from_its_starting_place_Å": 0.15, "bader_charges_e": {"Ti181": 2.34, "N193": -1.26, "N197": -1.26, "sum over the ligands": -0.44}, "gap_eV": {"r²SCAN+rVV10": 1.53, "HSE06-D3(BJ)": 2.45}, "band_edges_from_the_vacuum_eV": {"r²SCAN+rVV10": {"highest_filled": -5.57, "lowest_empty": -4.04}, "HSE06-D3(BJ)": {"highest_filled": -6.1, "lowest_empty": -3.65}}, "dipole_e_Å": 0.81, "positions_Å": "O149 3.88 8.76 16.53; O164 6.34 7.06 17.37; O173 4.07 6.37 18.14; O175 6.22 9.49 17.69; Ti181 4.93 8.20 18.07; Ti183 7.00 11.21 18.17; O189 3.37 9.19 18.90; N193 7.16 10.20 20.01; C194 8.09 10.99 20.83; C195 6.73 9.04 20.51; C196 7.43 8.49 21.73; N197 5.72 8.34 19.99; C198 5.16 7.26 20.82; H199 8.01 12.03 20.53; H200 7.83 10.95 21.89; H201 9.13 10.68 20.69; H202 6.97 8.85 22.66; H203 7.39 7.40 21.73; H204 8.47 8.79 21.73; H205 5.13 7.53 21.88; H206 4.13 7.08 20.51; H207 5.71 6.32 20.70; H208 3.60 9.75 19.66"}, {"state": "H(Me₂amd)", "formula": "C₄H₁₀N₂", "other_starts_relaxed_by_dft_lie_higher_by_eV": [0.05], "bonded_neighbours_Å": {"H1": "N2 1.00"}, "bader_charges_e": {"H1": 0.39, "N6": -1.24}}]}, "run_times": ["r²SCAN+rVV10 relaxation in our DFT code, with the learned potential PET-MAD choosing the steps, 5 runs (192 to 208 atoms): 134 to 464 s each on 16 vCPUs (AMD EPYC, Intel Xeon).", "r²SCAN+rVV10 single point in our DFT code, with a search for lower electronic states, 5 runs (192 to 208 atoms): 232 to 546 s each on 16 vCPUs (AMD EPYC, Intel Xeon).", "search for low forms with the learned potential PET-MAD and D3(BJ), 4 runs (195 to 208 atoms): 3,289 to 7,698 s each on 16 vCPUs (AMD EPYC, Intel Xeon).", "search for low forms with the learned potential PET-MAD and D3(BJ) (192 atoms): 4,160 s on 32 vCPUs (AMD EPYC).", "rev-vdW-DF2 single point in our DFT code, with a search for lower electronic states, 2 runs (192 to 208 atoms): 201 to 225 s each on 16 vCPUs (AMD EPYC, Intel Xeon).", "RPBE single point in our DFT code, with a search for lower electronic states, 2 runs (192 to 208 atoms): 109 to 111 s each on 16 vCPUs (Intel Xeon).", "HSE06-D3(BJ) single point in our DFT code, with a search for lower electronic states (192 atoms): 30 s on one H200.", "ωB97M-V single point in our DFT code, with a search for lower electronic states (192 atoms): 55 s on one H200.", "HSE06-D3(BJ) single point in our DFT code, with a search for lower electronic states (208 atoms): 1,106 s on 16 vCPUs (Intel Xeon).", "a run of our DFT code that needed more memory (208 atoms): 2,058 s on 16 vCPUs (Intel Xeon).", "ωB97M-V single point in our DFT code, with a search for lower electronic states (208 atoms): 2,320 s on 32 vCPUs (Intel Xeon).", "search for a molecule's low forms with the learned potential OrbMol-v2 (16 atoms): 80 s on 8 vCPUs (AMD EPYC).", "r²SCAN+rVV10 relaxation of a molecule in our DFT code, with the learned potential OrbMol-v2 choosing the steps, 2 runs (16 atoms): 28 to 30 s each on 16 vCPUs (AMD EPYC).", "r²SCAN+rVV10 single point of a molecule in our DFT code, with a search for lower electronic states, 2 runs (16 atoms): 45 to 47 s each on 8 vCPUs (AMD EPYC).", "rev-vdW-DF2 single point of a molecule in our DFT code, with a search for lower electronic states (16 atoms): 47 s on 8 vCPUs (AMD EPYC).", "RPBE single point of a molecule in our DFT code, with a search for lower electronic states (16 atoms): 29 s on 8 vCPUs (AMD EPYC).", "HSE06-D3(BJ) single point of a molecule in our DFT code, with a search for lower electronic states (16 atoms): 27 s on 16 vCPUs (AMD EPYC).", "ωB97M-V single point of a molecule in our DFT code, with a search for lower electronic states (16 atoms): 129 s on 16 vCPUs (AMD EPYC)."]}